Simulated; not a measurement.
{"formula": "YInSi", "space_group": "Cmcm", "property": "band gap", "method": {"name": "HSE06, without phonons or spin–orbit coupling", "program": "dft", "known_error": "In our tests HSE06 closed several narrow gaps, of up to 0.3 eV, and an optical one of 0.75 eV. A zero can also be false where the real crystal has a lower symmetry."}, "values": {"band_gap_eV": 0.0, "band_gap_with_spin_orbit_eV": null}, "structure": {"cell": {"a": 4.213, "b": 17.087, "c": 3.794}, "sites": [["Y", "4c", 0, 0.0905, 0.25], ["In", "4c", 0, 0.287, 0.25], ["Si", "4c", 0, 0.4563, 0.25]], "relaxed_in": "r²SCAN", "starting_structure": "a calculated one from the Alexandria database"}, "ground_state": {"method": "r²SCAN", "program": "dft", "energy_above_hull_meV_per_atom": 78, "band_gap_eV": 0.0, "magnetic_order": "none"}, "notes_on_the_results": {"notes": ["HSE06 with spin–orbit coupling wasn't run, since so plain a metal would have no gap with it either."]}, "run_times": {"this_property": ["HSE06 single point with band energies (6 atoms, 140 k-points, bands at 10 k-points): 17 s on 16 vCPUs (AMD EPYC)."]}}